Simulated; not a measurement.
{"formula": "YSn3", "space_group": "Pm-3m", "property": "surface energy and work function", "of": {"face": "(1 1 0)", "termination": "half a plane of YSn, with 2 Sn at 1.66 Å beneath it as cut"}, "method": {"name": "r²SCAN on a slab", "program": "dft", "known_error": "In our r²SCAN tests, work functions were 0.2 eV too low on average and up to 0.7 (37 faces of 16 crystals), and five elements' mean surface energies within 21% of measurement; compounds' are untested."}, "notes": ["The surface stress is rough: in our test on one face of a metal, it went from 0.8 to 1.9 N/m with the mesh and the thickness.", "The cut leaves half of one plane on each side, and a face that ends in a whole plane can have very different values.", "The cut breaks 19.2 Sn–Sn (3.32 Å) and 19.2 Y–Sn (3.32 Å) bonds per nm², for the two new faces together.", "The slab is bare and stoichiometric. A learned potential (PET-OMat) chose its cut and starting positions, from which r²SCAN relaxed it. A reconstruction may have been missed, and no other thickness was tried.", "The values leave out spin–orbit coupling.", "The remaining notes are on the crystal's structure and ground state.", "The measured crystal that matches it was made under high pressure, and may be only metastable at normal pressure.", "A real form can lie above another if it is made at high pressure or temperature. DFT can also misrank two forms, as r²SCAN puts rutile above anatase, and hcp Co above bcc.", "r²SCAN puts grey tin, the reference for Sn, about 0.1 eV per atom too far below white tin, the metal (against the real difference in Mehl et al., arXiv:2010.07168). So a metal's formation energy can be about 0.1 eV too high for each Sn atom, as our fit to measured intermetallics also finds, with a wide scatter. That changes its energy above the hull only where elemental Sn is a competing phase."], "caution": "The crystal's structure or ground state is in some doubt; see the notes after the results.", "values": {"surface_energy_J_per_m2": 0.5, "work_function_eV": 3.69, "tensile_surface_stress_averaged_over_directions_N_per_m": 1.1, "outer_atoms_move_out_from_slab_middle_A": {"Y": -0.47, "Sn": -0.1}}, "structure": {"cell": {"a": 4.696}, "sites": [["Y", "1a", 0, 0, 0], ["Sn", "3c", 0, 0.5, 0.5]], "relaxed_in": "r²SCAN", "starting_structure": "a measured one from the Crystallography Open Database", "slab": {"atoms": 40, "thickness_A": 16.6, "surface_cell": {"a": 6.64, "b": 9.39, "gamma": 90.0}}}, "ground_state": {"method": "r²SCAN", "program": "dft", "energy_above_hull_meV_per_atom": 82, "magnetic_order": "none"}, "notes_on_the_results": {"notes": ["Another cut of this face gives 0.57 J/m², as the mean of its two sides.", "Another cut of this face gives 0.55 J/m².", "The remaining notes are on the crystal's structure and ground state.", "Another structure of this formula, one built by analogy with a form of YGe₃, in space group Cmcm, lies 77 meV per atom below the crystal."]}, "run_times": {"this_property": ["The learned potential PET-OMat, first guess at the structure, which DFT may not use (4 atoms): 11 s on 4 vCPUs (AMD EPYC).", "The learned potential PET-OMat, screening and relaxations of candidate slabs, 3 runs (at most 112 atoms): from 24 s (1 face) to 64 s (9 faces) on 16 vCPUs, summing to 2.0 min.", "r²SCAN relaxation in a fixed cell (24 atoms, 36 k-points, cell with vacuum, 5 steps): 73 s on 4 vCPUs (Intel Xeon Platinum 8259CL).", "r²SCAN single point, 3 runs: from 12 s (4 atoms, 1,944 k-points) to 97 s (8 atoms, 1,080 k-points) on 4 vCPUs, summing to 2.9 min.", "r²SCAN relaxation in a fixed cell, 5 runs (cell with vacuum): from 13 s (12 atoms, 64 k-points, 6 steps) to 70 s (40 atoms, 24 k-points, 6 steps) on 16 vCPUs (AMD EPYC), summing to 3.8 min.", "r²SCAN single point, 4 runs: from 12 s (4 atoms, 2,016 k-points) to 34 s (12 atoms, 144 k-points, cell with vacuum) on 4 vCPUs (AMD EPYC), summing to 1.8 min.", "r²SCAN single point, 4 runs (cell with vacuum): from 42 s (20 atoms, 108 k-points) to 77 s (40 atoms, 54 k-points) on 16 vCPUs (AMD EPYC), summing to 4.0 min.", "Together these used 3.0 vCPU-hours.", "These runs were for 6 cuts of its faces together."]}}